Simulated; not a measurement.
{"formula": "CaMgCu2", "space_group": "R-3m", "property": "orbital make-up of the electronic states", "method": {"name": "r²SCAN, with Löwdin's projections of the states", "program": "our DFT code", "known_error": "In our tests on 61 crystals, our DFT code and VASP agreed within 0.05 eV on a centre and 1 point on a share nine times in ten, but another choice of orbitals often changes a share by 10 to 60% of itself, and typically moves a centre by 0.1 eV, or by 0.3 for an early metal's d and 0.7 for a metal's p."}, "notes": ["Our DFT code projects the states on free atoms' orbitals, made orthogonal by Löwdin's method, and our own script averages over energy, so counts and shares are approximate.", "A shell's centre is the mean energy of the middle 80% of its filled states, over all its element's atoms, and its marks are the means around their 10% and 90% points. Its count includes its share of the bonds, so a formally empty shell has one too.", "Energies are from the Fermi level, and states are counted down to −12 eV. A shell may have gaps between its marks, so its centre is a mean and needn't be a level. Weight in a distant band can pull a mark far out, and the centre too.", "Densities of states are of both spins, and are converged to about 5%, except beside narrow peaks and in dips. Those at the Fermi level are averaged over about 0.1 eV, so beside a steep edge they take in its tail.", "The empty d shell of Ca is projected on for the shares, and not for the counts.", "The d shell of Ca is wide enough to take in part of the neighbours' states, so its weight at the Fermi level can be too high."], "caution": "Some of these results are doubtful; see the notes after them.", "structure": {"cell": {"a": 4.417, "c": 14.714}, "sites": [["Ca", "3a", 0, 0, 0], ["Mg", "3b", 0, 0, 0.5], ["Cu", "6c", 0, 0, 0.1946]], "relaxed_in": "r²SCAN", "starting_structure": "a calculated one from the Alexandria database"}, "values": {"filled_shells": {"Cu 3d": {"electrons_per_atom": 9.9, "centre_eV": -3.09, "lower_mark_eV": -3.7, "upper_mark_eV": -2.5}}, "states_at_the_fermi_level_per_eV_per_atom": 0.45, "mean_states_per_eV_per_atom_in_ranges_from_the_fermi_level": {"−1.5 to 0 eV": 0.37, "−0.3 to 0 eV": 0.41, "0 to 0.3 eV": 0.49, "0 to 1.5 eV": 0.52}, "shares_at_the_fermi_level_percent": {"Ca 3d": 26, "Cu 3d": 6, "the rest": 68}, "states_at_the_fermi_level_per_eV_per_atom_of_its_element": {"Ca 3d": 0.46, "Cu 3d": 0.056}}, "ground_state": {"method": "r²SCAN", "program": "our DFT code", "energy_above_hull_meV_per_atom": 69, "magnetic_order": "none"}, "notes_on_the_results": {"notes": ["Within 1.5 eV of the Fermi level the density of states, per eV and atom and averaged over about 0.1 eV, is highest (0.60) at +1.20 eV. Within 1.5 eV of the Fermi level it is lowest (0.34) at the lower end of that range.", "The rest of the states lies in shells that aren't named, such as most elements' outer s, or in no orbital, as between the atoms. At the Fermi level it is so large that the named shells are a poor description. Most metals' empty p shells aren't projected on, so their neighbours' counts and shares take in part of that weight.", "The remaining notes are on the crystal's structure and ground state.", "Another structure of this formula, one from Alexandria in space group Pnma, lies 17 meV per atom below the crystal."]}, "run_times": {"this_property": ["Our DFT code, r²SCAN single point with density of states, 2 runs (4 atoms, 10×10×10 k-mesh, 18×18×18 k-mesh for the density of states): 55 to 56 s each on 4 vCPUs (Intel Xeon).", "Of these, the runs added for the analysis of the shells (methods run: r²SCAN) used 3.7 vCPU-minutes.", "Of these, the runs added for the analysis of the Fermi level (methods run: r²SCAN) used 3.7 vCPU-minutes.", "A calculation may also rest on runs that weren't added for it."]}}